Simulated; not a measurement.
{"formula": "LuNbO4", "space_group": "C2/m", "property": "electric field gradients and quadrupole couplings", "method": {"name": "r²SCAN", "program": "dft", "known_error": "In our tests on 74 crystals, 83 quadrupole couplings of various elements lay typically 10% from the measured ones, and within 25% four times in five, though small ones can be far off."}, "notes": ["The gradients are for atoms at rest. Vzz is the tensor's principal value of largest size. A coupling is the size of eQVzz/h, for the isotope's tabulated quadrupole moment Q (Stone, IAEA, INDC(NDS)-0833, 2021). A site's number counts its element's sites in the structure's order.", "Spin–orbit coupling is left out, which can move the gradients at and beside Lu. In our tests it moved some heavy elements' by next to nothing, and Bi's in Bi₂Se₃ by over half.", "The remaining notes are on the crystal's structure and ground state.", "In a wide-gap oxide of Ti, V, Nb, Ta, Mo or W, the gap in r²SCAN is typically 0 to 15% below the measured edge of absorption, by our tests."], "caution": "Some of these results are doubtful; see the notes after them.", "values": {"sites": {"Lu": {"Vzz_1e21_V_per_m2": 4.24, "asymmetry": 0.61, "isotope": "175Lu", "quadrupole_coupling_size_MHz": 358, "highest_NQR_line_MHz": 73.7}, "Nb": {"Vzz_1e21_V_per_m2": -3.31, "asymmetry": 0.21, "Vzz_axis": "towards a neighbouring O", "isotope": "93Nb", "quadrupole_coupling_size_MHz": 25.6, "highest_NQR_line_MHz": 4.26}, "O1": {"Vzz_1e21_V_per_m2": -0.9, "asymmetry": 0.24, "isotope": "17O", "quadrupole_coupling_size_MHz": 0.557, "highest_NQR_line_MHz": 0.165}, "O2": {"Vzz_1e21_V_per_m2": -0.67, "asymmetry": 0.86, "isotope": "17O", "quadrupole_coupling_size_MHz": 0.414, "highest_NQR_line_MHz": 0.112}, "O3": {"Vzz_1e21_V_per_m2": 2.09, "asymmetry": 0.98, "isotope": "17O", "quadrupole_coupling_size_MHz": 1.29, "highest_NQR_line_MHz": 0.343}, "O4": {"Vzz_1e21_V_per_m2": 3.74, "asymmetry": 0.59, "isotope": "17O", "quadrupole_coupling_size_MHz": 2.31, "highest_NQR_line_MHz": 0.655}}}, "structure": {"cell": {"a": 13.281, "b": 3.954, "c": 7.047, "beta": 106.57}, "sites": [["Lu", "4i", 0.1962, 0, 0.2915], ["Nb", "4i", 0.0987, 0, 0.7102], ["O", "4i", 0.0496, 0, 0.3675], ["O", "4i", 0.1332, 0, 0.9779], ["O", "4i", 0.243, 0, 0.6415], ["O", "4i", 0.3753, 0, 0.3069]], "relaxed_in": "r²SCAN", "starting_structure": "a calculated one from the Materials Project"}, "ground_state": {"method": "r²SCAN", "program": "dft", "energy_above_hull_meV_per_atom": 85, "magnetic_order": "none"}, "notes_on_the_results": {"notes": ["By Löwdin's projections, Nb's d orbitals hold 3.02 electrons, and dxy + dx²−y² − (dxz + dyz)/2 − dz² is −0.02, with z along the axis of Vzz. These counts move charge from anions to cations, so they compare only between sites with like neighbours, and to about 0.03 electron. A positive imbalance makes Vzz more positive, but uneven p orbitals, which aren't counted, often outweigh it.", "Where the asymmetry is near 1, Vzz's sign and axis say little.", "The remaining notes are on the crystal's structure and ground state.", "The crystal lies 85 meV per atom above another structure of this formula, one from the Materials Project in space group C2/c."]}, "run_times": {"this_property": ["r²SCAN single point with electric field gradients (12 atoms, 240 k-points): 22 s on 4 vCPUs (AMD EPYC).", "r²SCAN single point (12 atoms, 240 k-points): 29 s on 4 vCPUs (AMD EPYC).", "Together these used 3.4 vCPU-minutes."]}}